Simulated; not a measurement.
{"formula": "CuGeO3", "space_group": "R-3", "property": "lattice thermal conductivity", "of": {"temperature_K": 300}, "method": {"name": "the phonons' Boltzmann equation with three-phonon, four-phonon and isotope scattering but none by spins, and wave-like tunnelling between branches, on forces from r²SCAN", "program": "The DFT code, phono3py 4.13 and FourPhonon 1.3, with our own scripts for the force constants", "known_error": "Our test against measurement left out runs that failed such a check."}, "notes": ["The crystal is taken as perfectly ordered, and any mixing of its elements on one kind of site, as in a solid solution, would usually lower the conductivity, and greatly if their masses differ widely.", "The forces are those of the antiferromagnetic state that was calculated, at 0 K. Heat that the spins carry is left out, and so is their scattering of phonons. That scattering would lower the lattice's part, above all where the spins are disordered. In our test at 300 K, MnF₂, MnO and MnTe, and NiO and Fe₂O₃ with a U, came out at 0.7 to 1.4 times their measured conductivities, but Cr₂O₃ at 3.4 times.", "An element's sites are numbered in the order in which the structure lists them.", "Wavevectors q are in the reciprocal axes of the conventional cell. After ≡ comes the shortest equivalent one.", "The remaining notes are on the crystal's structure and ground state.", "r²SCAN can choose the wrong magnetic order, or give one to a crystal that really has none."], "caution": "Some of these results are doubtful; see the notes after them.", "structure": {"cell": {"a": 14.896, "c": 7.981}, "sites": [["Cu", "18f", 0.0098, 0.4101, 0.4479], ["Ge", "18f", 0.0412, 0.8207, 0.5356], ["O", "18f", 0.0104, 0.7073, 0.4226], ["O", "18f", 0.0469, 0.5474, 0.3734], ["O", "18f", 0.0732, 0.1826, 0.4002]], "relaxed_in": "r²SCAN", "starting_structure": "a calculated one from the Materials Cloud three-dimensional crystals database, as copied in the data set Massive Atomic Diversity"}, "values": {"conductivity_W_per_m_K": null}, "ground_state": {"method": "r²SCAN", "program": "dft", "energy_above_hull_meV_per_atom": 53, "magnetic_order": "antiferromagnetic"}, "notes_on_the_results": {"notes": ["The conductivity isn't settled, since the mesh of phonons is too coarse for it.", "The solution itself came to 3.64 W/(m K), as a mean over directions. That and the figures below may be far off, and count as no values. The force constants were fitted to the forces in 24 randomly displaced supercells, with Born charges found by perturbation theory with PBEsol+U, on the crystal as relaxed in that, with a U of 7 eV on Cu.", "By direction, the solution came to 3.34 W/(m K) in the plane of a and b, and 4.22 along c.", "The heat capacity is 1.78 MJ/(m³ K). In displacements as large as classical thermal motion's, the cubic forces are 16% of the harmonic ones. The strongest bonds set that figure, which says little of a loosely held atom. Over all the modes, most of which carry little heat, the phonons' widths are on average 1.7% of their frequencies. Four-phonon collisions make 26% of the scattering of those that carry the heat.", "Half of the heat is carried by phonons below 44 cm⁻¹, and nine tenths below 163, in a spectrum that reaches 873 and whose widest gap runs from 618 to 726. Half is carried by free paths of over 46 nm, in modes that hold 0.56% of the heat capacity. Half is carried by phonons that are faster than 2.7 km/s, and half by those that live longer than 16 ps. These medians follow whichever modes still carry the heat, so more scattering can raise them.", "By frequency, in steps of 25 cm⁻¹ from zero, the shares of the heat are 22, 41, 12, 6, 5, 4, 1, 2, 2 and 1%, with 5% above 250. By branch, counted from the lowest at each wavevector, the first 6 carry 25, 31, 16, 2, 2 and 1%, and the other 84 together 24%.", "These are the 8 modes with the largest shares of the heat on this mesh of 189 wavevectors, each with its number of equivalent wavevectors, its frequency, speed and lifetime, and their joint share: branch 2 at q = (1/3, 0, 0), ×6, 24 cm⁻¹, 3.2 km/s, 46 ps, 7.7%; branch 1 at q = (1/3, 0, 0), ×6, 22 cm⁻¹, 3.2 km/s, 42 ps, 7.0%; branch 2 at q = (1/3, 0, 1/7), ×6, 30 cm⁻¹, 3.1 km/s, 56 ps, 6.8%; branch 3 at q = (1/3, 0, 0), ×6, 46 cm⁻¹, 4.5 km/s, 17 ps, 5.4%; branch 3 at q = (0, 0, 1/7), ×2, 34 cm⁻¹, 5.6 km/s, 42 ps, 4.8%; branch 2 at q = (0, 1/3, 1/7), ×6, 33 cm⁻¹, 2.9 km/s, 38 ps, 4.1%; branch 1 at q = (0, 1/3, 1/7), ×6, 32 cm⁻¹, 2.9 km/s, 26 ps, 2.8%; branch 1 at q = (0, 0, 1/7), ×2, 17 cm⁻¹, 2.7 km/s, 96 ps, 2.6%. The modes nearest Γ also stand for the longer waves that the mesh misses, so their shares, and those of the lowest frequencies, depend on the mesh. The four-phonon rates are sampled at random, so the lifetime and share of a mode that is scattered mostly that way can be far off.", "It would be 33% higher without four-phonon scattering, 1% higher with one isotope of each element, and 1% higher by relaxation times. Tunnelling between modes gives 12% of it, or 0.43 W/(m K), which is left out of the shares of the heat above. Our own correction for the longest sound waves, which phono3py's mesh samples poorly, gives 16% of the conductivity. In grains of 100 nm, whose walls scatter every phonon, it is 2.42 W/(m K), or 66% as much. Of the heat in those grains, tunnelling aside, half is carried below 54 cm⁻¹ and nine tenths below 222, and the lowest three branches carry 56%. With the bulk crystal's tunnelling, the conductivity within such a grain is 2.32 W/(m K) along a, 2.32 along b and 2.61 along c. Tunnelling isn't calculated again for the mean values without four-phonon scattering, with one isotope of each element and in grains, but is held at 0.43 W/(m K).", "By the fitted force constants, the lowest optical mode at Γ is 69 cm⁻¹, with 49% of its kinetic energy on Ge, 37% on O (17% on O2 and 12% on O1) and 14% on Cu; and the lowest mode of the waves that double the cell, at q = (0, 1/2, 1) ≡ (1/2, 1/2, 0), is 35 cm⁻¹, moving the atoms mostly perpendicular to c, with 37% of its kinetic energy on Ge, 34% on Cu and 29% on O (10% on O1). Under 40 cm⁻¹ the fit can be off by tens of cm⁻¹, and can hide a weak instability.", "A separate calculation of its harmonic spectrum, by frozen waves, found no imaginary mode at its own wavevectors.", "The remaining notes are on the crystal's structure and ground state.", "Another structure of this formula, a measured one (COD 1539510) in space group Pmma, lies 17 meV per atom below the crystal.", "Without a U, the gap in r²SCAN of a compound with moments on an open d shell can be several times too narrow."]}, "run_times": {"this_property": ["Drawing of randomly displaced supercells: 4 s on 4 vCPUs (AMD EPYC).", "r²SCAN single point, 28 runs (spin-polarised): from 1.8 min (180 atoms, 4 k-points) to 6.2 min (300 atoms, 4 k-points) on 16 vCPUs (AMD EPYC), summing to 99 min.", "PBEsol+U single point, 3 runs (60 atoms, spin-polarised): from 16 s (3×3×3 k-mesh) to 43 s (54 k-points) on 16 vCPUs (AMD EPYC), summing to 80 s.", "PBEsol+U search for the lowest filling of the orbitals (60 atoms, 4 k-points, spin-polarised, light settings): 31 s on 4 vCPUs (AMD EPYC).", "PBEsol+U relaxation (60 atoms, 3×3×3 k-mesh, spin-polarised, 6 steps): 29 s on 16 vCPUs (AMD EPYC).", "PBEsol+U single point with band energies, 2 runs (60 atoms, 54 k-points, spin-polarised): 35 s (bands at 3 k-points) and 79 s (bands at 28 k-points) on 16 vCPUs (AMD EPYC).", "PBEsol+U DFPT permittivity and Born charges with their ground state (60 atoms, 3×3×3 k-mesh, 4×4×4 k-mesh for the field's response in a reduced basis, spin-polarised): 42 min on 32 vCPUs (Intel Xeon).", "phono3py and FourPhonon, phonon Boltzmann transport with three-phonon scattering and randomly sampled four-phonon processes, after a fit of force constants to given forces (30 atoms, 189 three-phonon q-points): 4.9 min on 16 vCPUs (Intel Xeon).", "Together these used 51 vCPU-hours."]}}